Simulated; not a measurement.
{"material": "amorphous Ga₂₉Ge₁₂Te₅₉", "family": "selector and phase-change alloys", "design": {"base": "Te", "second": "Ga", "second_percent": 29, "third": "Ge", "third_percent": 12, "fourth": null, "fourth_percent": 0}, "nominal_atomic_percent": {"Ga": 29.0, "Ge": 12.0, "Te": 59.0}, "method": "A learned potential (a NEP) cooled 6 melts of about 100 atoms (starting temperature 1200 K) at 0.7 K/ps, under 0.3 GPa, and another, PET-MAD, annealed them. r²SCAN+rVV10 then relaxed each glass's atoms and volume at 0 K. The melts were cooled under a load, which was chosen to bring six trial glasses near their measured densities. So fast a quench leaves more disorder than a real glass has, and the composition may really crystallise or unmix. VASP then calculated the cells in r²SCAN+rVV10 at one k-point, without spin. A cell counts as relaxed if no force is over 0.15 eV/Å. A learned potential proposes how the ions follow a strain or a field, and directions in which it slides are pinned. That can leave one cell's modulus a fifth too high. The moduli are Voigt's averages, an upper bound. Neighbours are counted within 0.4 Å of the sum of their covalent radii but not across four-membered rings, and their means are over the atoms. The mean bond length averages each kind of bond's median. The formation energy is from the elements' crystals and molecules, whose runs had their own cutoff and k-meshes, with no correction. The electrons' responses are plain r²SCAN's. The spectrum is of independent electrons on a finer mesh, with the empty bands raised by HSE06's shift. Tauc's line is fitted where α is 100,000 to 400,000 per cm. The index is at 1550 nm, from that spectrum alone. The index leaves out the defects' absorption, below the Tauc gap or under 0.25 eV in r²SCAN. A nearly gapless cell's index can be a fifth from the others'.", "check_against_measurements": {"summary": "Against measurements on chalcogenide films and glasses, this method's mean error, and its root-mean-square error in a change, were: density 3% low and 4% (32 cases, and 1 with no value); Young's modulus 14% low and 20% (32 cases); index 7% high and 11% (18 cases); dielectric constant κ 4% high and 24% (8 cases, and 2 with no value); Tauc gap 22% low and 29% (27 cases). Over amorphous materials of all sorts, they were 1% high and 2% for 50 bond lengths, and 1% high and 13% for 53 coordination numbers. Between like materials the Tauc gap did no better than predicting no change. There were too few cases to judge dielectric constant κ. No formation energy or thermal conductivity was compared.", "properties": {"density": {"bar": "met", "least_change_taken_as_resolved": "10%"}, "Young's modulus": {"bar": "missed, with an error in a change of 20%, against a bar of 13% and 44% for predicting no change", "least_change_taken_as_resolved": "22%"}, "refractive index": {"bar": "missed, with an error in a change of 11%, against a bar of 3.5% and 22% for predicting no change", "least_change_taken_as_resolved": "13%"}, "mean bond length": {"bar": "missed, with an error in a change of 2.7% among films, against a bar of 2% and 22% for predicting no change", "least_change_taken_as_resolved": "4%"}, "mean coordination number": {"bar": "missed, with an error in a change of 13% (15% among films), against a bar of 10% and 69% for predicting no change", "least_change_taken_as_resolved": "17%"}}, "failed": {"Tauc gap, between like materials": "an error in a change of 29%, against a bar of 9% and 24% for predicting no change"}}, "remarks": ["Tauc's line is fitted to the cells' mean r²SCAN spectrum of independent electrons, raised by that much, where α is 100,000 to 400,000 cm⁻¹."], "density_g_per_cm3": {"mean": 5.345, "standard_error": 0.03, "cells": 6}, "youngs_modulus_gpa": {"mean": 28.301, "standard_error": 0.543, "cells": 6}, "refractive_index": {"mean": 3.5, "standard_error": 0.074, "cells": 4}, "static_dielectric_constant": {"mean": 17.07, "standard_error": 0.89, "cells": 4}, "tauc_gap_ev": {"mean": 0.885, "standard_error": 0.067, "cells": 4}, "mean_coordination": {"mean": 3.103, "standard_error": 0.018, "cells": 6}, "mean_bond_length_angstrom": {"mean": 2.674, "standard_error": 0.005, "cells": 6}, "formation_energy_ev_per_atom": {"mean": -0.196, "standard_error": 0.006, "cells": 6}, "reuss_lower_bound_on_youngs_modulus_gpa": 26.775, "neighbours": {"Ga": {"Ga": {"number": 0.034, "median_distance_angstrom": 2.443}, "Ge": {"number": 0.069, "median_distance_angstrom": 2.475}, "Te": {"number": 3.891, "median_distance_angstrom": 2.658}}, "Ge": {"Ga": {"number": 0.167, "median_distance_angstrom": 2.475}, "Ge": {"number": 0.306, "median_distance_angstrom": 2.544}, "Te": {"number": 2.833, "median_distance_angstrom": 2.716}}, "Te": {"Ga": {"number": 1.912, "median_distance_angstrom": 2.658}, "Ge": {"number": 0.576, "median_distance_angstrom": 2.716}, "Te": {"number": 0.136, "median_distance_angstrom": 2.965}}}, "spectrum": {"note": "Near and below the gap it includes the defect states that so fast a quench leaves.", "photon_energy_ev": [0.4, 0.9, 1.4, 1.9, 2.4, 2.9, 3.4, 3.9], "epsilon_2": [0.0, 0.64, 3.282, 6.407, 8.304, 10.381, 12.125, 12.704]}, "notes_on_the_results": {"remarks": ["HSE06's highest filled and lowest empty levels at Γ, which may be a defect's, lie 0.97, 1.09, 1.18, 0.90 eV apart in the cells. It puts the six levels on each side of the gap 0.37 eV further apart, on average, than r²SCAN does.", "The cells' own indices are 3.679, 3.405, 3.355, 3.553, and those cells' mean density is 5.300 g/cm³."]}, "run_times": ["melt and quench on a learned NEP in LAMMPS, and an anneal on PET-MAD-S 1.6, 6 runs (98 to 102 atoms): 916 to 1,143 s each on 4 vCPUs (AMD EPYC).", "r²SCAN+rVV10 relaxation in VASP, 6 runs (98 to 102 atoms): 462 to 1,713 s each on 16 vCPUs (AMD EPYC, Intel Xeon).", "r²SCAN response to a field in VASP, 4 runs (98 to 102 atoms): 1,345 to 3,645 s each on 16 vCPUs (AMD EPYC, Intel Xeon).", "r²SCAN+rVV10 force constants in VASP, 4 runs (98 to 102 atoms): 588 to 974 s each on 16 vCPUs (AMD EPYC, Intel Xeon).", "r²SCAN+rVV10 elastic constants in VASP, 6 runs (98 to 102 atoms): 957 to 1,953 s each on 16 vCPUs (AMD EPYC, Intel Xeon).", "HSE06 levels in VASP, 4 runs (98 to 102 atoms): 214 to 521 s each on 16 vCPUs (AMD EPYC).", "r²SCAN optical spectrum in VASP, 4 runs (98 to 102 atoms): 650 to 1,079 s each on 16 vCPUs (AMD EPYC)."]}